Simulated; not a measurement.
{"formula": "Rb2TcIBr5", "space_group": "I4mm", "property": "altermagnetism and spin splitting", "method": {"name": "r²SCAN+rVV10", "program": "dft", "known_error": "Its classing of a given order agreed with a second analysis for all 137 antiferromagnets in our tests, so it is as sure as the calculated order and structure."}, "notes": ["The values leave out spin–orbit coupling.", "The remaining notes are on the crystal's structure and ground state.", "Without a U, the gap in r²SCAN+rVV10 of a compound with moments on an open d shell can be several times too narrow.", "With spin–orbit coupling a gap in r²SCAN+rVV10 is usually too narrow, so it needn't be nearer the real one than the gap without.", "r²SCAN+rVV10 can choose the wrong magnetic order, or give one to a crystal that really has none."], "values": {"is_altermagnet": false, "largest_spin_moment_within_a_sphere_μB": 2.21}, "structure": {"cell": {"a": 7.469, "c": 10.618}, "sites": [["Rb", "4b", 0, 0.5, 0], ["Tc", "2a", 0, 0, 0.2485], ["I", "2a", 0, 0, 0.5042], ["Br", "2a", 0, 0, 0.0092], ["Br", "8c", 0.2385, 0.2385, 0.2506]], "relaxed_in": "r²SCAN+rVV10", "starting_structure": "a calculated one from the Alexandria database"}, "ground_state": {"method": "r²SCAN+rVV10", "program": "dft", "energy_above_hull_meV_per_atom": 8, "magnetic_order": "antiferromagnetic"}, "notes_on_the_results": {"notes": ["In the calculated order, spins are parallel out to 7.47 Å, and opposed in all of the Tc–Tc pairs at 7.49 Å and in none at 10.56 Å. The real crystal's pattern can be another.", "It isn't an altermagnet, since a translation takes one spin's atoms to the other's, which makes the two spins' bands the same at every k-point. None of the orders that were searched is one."]}}